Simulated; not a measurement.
{"formula": "Ba2CuAu4Ga3", "space_group": "P-4m2", "property": "optical response and colour of a metal", "method": {"name": "r²SCAN", "program": "dft", "known_error": "In our tests on 21 metals, its reflectance near 633 nm missed the measured one by 4 percentage points in the median, but by 19 to 28 in copper, TiN and AuAl₂, and in an earlier test by 38 in VN."}, "notes": ["The spectrum is that of independent particles, without local fields or spin–orbit coupling. The free electrons' damping isn't calculated, but taken as 0.1 eV. The transitions between bands are smeared by 0.1 eV, and their lifetimes, which would smooth peaks and dips, are left out.", "A reflectance is a flat surface's at normal incidence, and the colour is that of its mirror reflection in daylight. They and ε are means over polarisations. The film is free-standing and has that mean ε, and the sunlight is AM1.5G. The sphere is far smaller than the wavelength, and a value for a range is a mean over photon energy.", "r²SCAN puts the filled d bands of Au too high, so any transitions from them begin too low, in a true metal by some tenths of an eV.", "The lowest plasmon is taken as the first energy at which ε₁ rises through zero with an ε₂ under 2, or under 5 if that zero is sharp. The strongest peak of energy loss can lie far higher. Over 8 eV ε₁ often grazes zero, so the plasmon can be many eV wide, and another zero could have counted. Its energy hasn't been tested against measurement."], "values": {"unscreened_plasma_energy_of_free_electrons_eV": 4.46, "least_unscreened_plasma_energy_over_polarisations_eV": 3.68, "polarisation_of_plasmon_and_onset": "across c", "lowest_plasmon_eV": 10.03, "interband_onset_eV": null, "reflectance_percent": {"450 nm": 59, "550 nm": 64, "633 nm": 64, "650 nm": 63}, "permittivity_at_633_nm": {"ε1": -9.0, "ε2": 19}, "interband_ε2": {"0.5 eV": 54, "0.75 eV": 32, "1 eV": 34, "1.25 eV": 28, "1.5 eV": 24, "2 eV": 18, "3 eV": 6.4, "5 eV": 5.8}, "plasmonic_quality_−ε1/ε2_at_633_nm": 0.48, "colour_CIELAB": {"L*": 84, "a*": -1, "b*": 4, "C*": 4}, "sunlight_absorbed_by_an_opaque_piece_percent": 35, "daylight_through_a_10_nm_film_percent": 28, "width_of_hyperbolic_range_eV": 0.0, "absorption_of_a_small_sphere_in_water_um2_per_um3": {"400 to 700 nm": 24, "700 to 1350 nm": 5.2}, "mean_interband_ε2_from_800_to_2500_nm": 32}, "structure": {"cell": {"a": 4.638, "c": 10.45}, "sites": [["Ba", "2g", 0, 0.5, 0.2441], ["Cu", "1a", 0, 0, 0], ["Au", "1c", 0.5, 0.5, 0.5], ["Au", "1d", 0, 0, 0.5], ["Au", "2g", 0, 0.5, 0.8777], ["Ga", "1b", 0.5, 0.5, 0], ["Ga", "2g", 0, 0.5, 0.6209]], "relaxed_in": "r²SCAN", "starting_structure": "a calculated one from the Alexandria database"}, "ground_state": {"method": "r²SCAN", "program": "dft", "energy_above_hull_meV_per_atom": 44, "magnetic_order": "none"}, "notes_on_the_results": {"notes": ["The free electrons' plasma energy is 4.46 eV (4.8 across c and 3.7 along c). The plasmon is given for light polarised across c, where the crystal conducts best. That polarisation's ε₁ first rises through zero at 4.19 eV, but with an ε₂ of 3.6 that is too damped to count as a plasmon. With such a loss a zero counts only if its width is under a fifth of its energy, and this one's width is 1.01 eV. The lowest zero that is sharp, or has little loss, is the plasmon at 10.03 eV. By axis, the lowest plasmons are: none under 8 eV (a zero at 4.19 eV is too damped) across c and 3.45 eV along c.", "Up to 8 eV, the mean ε₂ of the transitions between bands has a local peak of 5.9 at 5.2 eV. For light polarised across c, the ε₂ of the transitions between bands is already over 1 at 0.3 eV, the lowest energy that is looked at, so no onset is given. A clear window, in which it stays under 1 just above the plasmon, is looked for only where the plasmon lies under 5 eV.", "At 633 nm, depending on the polarisation, it reflects 63% across c and 66% along c, a contrast of 3 points.", "Between 0.5 and 5 eV, a small sphere of it in water absorbs with its most prominent peak at 3.79 eV, where its cross-section for each volume is 83 μm² per μm³ and ε is −2.3 + 3.8i for the polarisation that absorbs most. The sphere's plasmon needs ε₁ near −3.5 and a small ε₂.", "From 3.78 eV to 4.18 eV, ε₁ is negative for one polarisation and positive for another, and that is the widest of several such stretches. But to count as hyperbolic it has to be larger in size than ε₂ in both, and no such range is 0.05 eV wide. Within that stretch it comes nearest at 4.07 eV, where ε is −0.77 + 3.6i across c and 1.0 + 4.8i along c."]}, "run_times": {"this_property": ["r²SCAN single point with independent-particle optics (10 atoms, 294 k-points, 147-point k-mesh for the optics, 155 bands, k·p interpolation between the k-points): 1.8 min on 4 vCPUs (Intel Xeon)."]}}